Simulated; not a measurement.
{"formula": "BaRhBiSb", "space_group": "P4/nmm", "property": "plasma frequency and Fermi velocity", "method": {"name": "r²SCAN+rVV10", "program": "The DFT code and BoltzTraP2 26.3.1", "known_error": "In our tests on 28 metals, its plasma frequencies missed the measured ones by 13% in the median and were mostly too high, most of all in the magnets Fe and FeSn, at 1.7 and 2.6 times the measured."}, "notes": ["These are the figures of the magnetic order that is given, and can change much with that order."], "caution": "Some of these results are doubtful; see the notes after them.", "values": {"plasma_frequency_eV": null, "rms_fermi_velocity_1e5_m_per_s": null, "resistivity_times_mean_free_path_1e-16_ohm_m2": null, "spin_polarisation_of_current_percent": null}, "structure": {"origin_choice": 2, "cell": {"a": 4.519, "c": 11.642}, "sites": [["Ba", "2c", 0.25, 0.25, 0.2527], ["Rh", "2a", 0.75, 0.25, 0], ["Bi", "2b", 0.75, 0.25, 0.5], ["Sb", "2c", 0.25, 0.25, 0.8866]], "relaxed_in": "r²SCAN+rVV10", "starting_structure": "a calculated one from the Alexandria database"}, "ground_state": {"method": "r²SCAN+rVV10", "program": "dft", "energy_above_hull_meV_per_atom": 58, "magnetic_order": "ferromagnetic", "kind_of_order_is_decided_in_this_method": false}, "notes_on_the_results": {"notes": ["The sums over the Fermi surface are at 300 K, without spin–orbit coupling. The plasma frequency is Drude's, unscreened. All electrons are taken to have one mean free path λ, which isn't calculated. Correlations that make electrons heavier are left out. The figures below failed a check, so they are only a guide, and aren't given as values.", "The plasma frequency is 5.33 eV in the ab plane and 1.06 along c, with a root mean square of 4.39. The root-mean-square velocity is 5.60 × 10⁵ m/s.", "The resistivity times λ is 12.7 × 10⁻¹⁶ Ω m² in the ab plane and 125 along c, with a harmonic mean of 18.1.", "The mean plasma frequency is 3.35 eV for the majority spin and 2.84 eV for the minority spin, which add in squares. In these sums the two spins have 0.32 and 0.38 states per eV and atom, with root-mean-square velocities of 6.30 and 4.92 × 10⁵ m/s. With one relaxation time, the current's spin polarisation is 16%, in favour of the majority spin.", "These figures aren't settled: between the two densest k-meshes that were used, the lowest, the middle and the highest plasma frequency differ by 0.01, 0.41 and 0.41 eV, and their root mean square by 8%.", "These figures fail our check of the slopes at some points, where the interpolated ones are about 14% too shallow.", "The remaining notes are on the crystal's structure and ground state.", "The magnetic order is undecided, since the lowest states are too close to rank with confidence. DFT often gives a metal weak moments that the real one lacks, so this one's may not be real."]}, "run_times": {"this_property": ["r²SCAN+rVV10 single point with band energies, 29 runs (8 atoms, 512 k-points, spin-polarised): from 20 s (bands at 42 k-points) to 94 s (bands at 693 k-points) on 16 vCPUs, summing to 29 min.", "BoltzTraP2, band interpolation and Boltzmann transport, 5 runs (8 atoms, 12 bands): from 6 s (42 irreducible k-points) to 21 s (1,386 irreducible k-points) on 4 vCPUs (Intel Xeon), summing to 55 s.", "BoltzTraP2, band interpolation and Boltzmann transport, 2 runs (8 atoms, 12 bands): 2.3 min (3,872 irreducible k-points) and 13 min (10,365 irreducible k-points) on 32 vCPUs (AMD EPYC).", "Together these used 16 vCPU-hours."]}}